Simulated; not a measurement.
{"material": "amorphous SiO₂/largely crystalline HfO₂ with an oxide layer of 50% Sm and 50% Te", "family": "dipole layers between amorphous silica and largely crystalline hafnia", "design": {"dopant": "Sm", "codopant": "Te", "share": 50}, "added_cations_1e14_per_cm2": {"Sm": 3.63, "Te": 3.63}, "method": "Learned potentials made this structure. NEP89 quenched the two films, and PET-MAD relaxed them, and then, with every mass set to 25 u, melted the middle of the stack at 5000 K, held it at 3200 K for 4.5 ps, cooled it to 1400 K in 9 ps and then to 100 K, and relaxed it. r²SCAN in our DFT code at 500 eV (PAW, Γ point, dipole correction) then relaxed it for up to 12 steps, towards 0.12 eV/Å. Atoms tagged 0 stayed where the potentials put them, and those tagged 2 moved as one body. The undoped stacks' and crystalline oxides' values were calculated beforehand in our DFT code, with the same PAW files. A threshold shift is the vacuum step of a blank, which is the same stack with a layer of HfO₂, less this stack's. The learned potential is poor for open 4f shells, so it melted Y in place of Sm, and only the DFT relaxation tells the two apart. There Sm is trivalent, with its 4f electrons held in the core, so their levels are left out of the gap.", "check_against_measurements": "This method missed its check: for six elements, differences between mean shifts were 0.32 V off, where 0.25 was allowed and predicting no change gives 0.44. That supports a large change's direction, and not its size. The other quantities are unchecked. No measured shift was compared for Sm. No measured shift was compared for Te.", "limits": "There is no silicon channel, gate metal or fixed charge, and the layer was put at the interface by hand. The potentials have no explicit long-range electrostatics. PET-MAD's energies favour large dipoles more than r²SCAN's do, so it probably exaggerates differences between layers. The slab's free faces can set its gap. The melt's height is fixed by an assumed volume for each oxide, which the added thickness mostly repeats.", "note": "This is one small glass. Its step scatters from glass to glass by 0.6 to 1.2 V, depending on the layer, so only the mean of many is a prediction. A state's shares are as our DFT code divides it among the atoms, and another division would give other shares.", "caution": "Some of these results are doubtful; see the notes after them.", "zero_of_the_shifts": "The blank only adds HfO₂ to HfO₂, which should shift nothing, yet its vacuum step lies 0.26 ± 0.05 V from that of the stack with no layer, for an unknown cause. So the zero of these shifts is unsure by about that much, and those from the blank were mostly more negative than the measured ones.", "threshold_shift_of_all_cells_V": {"mean": -0.492, "standard_error": 0.078, "cells": 128, "mean_from_the_stack_with_no_layer": -0.228}, "r2SCAN": {"vacuum_step_hafnia_less_silica_eV": -0.888, "slab_gap_eV": 3.827, "highest_filled_state_shares": {"Si": 0.0, "O": 0.95, "Hf": 0.04, "Sm": 0.0, "Te": 0.0}, "lowest_empty_state_shares": {"Si": 0.01, "O": 0.46, "Hf": 0.06, "Sm": 0.01, "Te": 0.45}, "threshold_shift_V": -0.504, "largest_force_left_eV_per_angstrom": 0.56, "dopants": {"Sm": {"effective_coordination_number": 6.3, "oxygen_bond_angstrom": 2.359, "share_of_its_oxygens_on_Si": 0.14, "share_of_its_oxygens_on_Hf": 0.76}, "Te": {"effective_coordination_number": 3.18, "oxygen_bond_angstrom": 1.902, "share_of_its_oxygens_on_Si": 0.15, "share_of_its_oxygens_on_Hf": 0.69}}, "Si_O_Si_bridges": 45, "oxygens_on_one_Si": 6, "O_O_bonds": 0}, "structure_from_the_learned_potentials": {"cell_angstrom": [10.5, 10.5, 30.0], "elements": "Si O O O O O O O O O Si Si O Si O O O O O Si O O Si Si Si O O Si O O O O O Si Si Si Si O O O Si O Si O O Si O Si O O O O O O O Si Si O O Si O Si Si O O Si O O O O O Si Hf Hf O Hf Hf O O O Hf O Hf O O O O O O O O O O O Hf Hf O O O O O O O O O O O Hf O O O Hf O Hf Hf O Hf O O Hf O Hf Hf O O Hf O O Hf O O Hf Hf O Hf O O O Hf O Hf O O Hf Sm O O Sm O O O O O Te O Sm O O O Te O Sm O Te O Te", "tags": "0100100000001111101000011001101000111101010101101010101100100110000111101112121222122222222111221122211212211212121112121222111221112121111212211111111111111111111111", "positions_angstrom": [[1.001, 0.464, 6.419], [0.997, 9.519, 10.312], [0.733, 9.462, 5.792], [10.414, 1.648, 6.077], [2.785, 9.512, 12.468], [9.079, 9.995, 8.756], [3.467, 5.588, 7.631], [7.79, 6.24, 5.431], [2.524, 7.428, 5.806], [0.857, 7.606, 7.744], [3.625, 1.691, 6.882], [9.263, 5.832, 6.013], [9.034, 3.033, 12.078], [4.232, 9.291, 13.26], [6.419, 3.126, 12.224], [7.798, 5.279, 12.747], [9.129, 7.195, 13.875], [1.061, 4.887, 7.98], [8.121, 0.602, 12.377], [0.24, 6.236, 8.373], [2.949, 3.075, 7.369], [9.174, 3.035, 8.11], [0.988, 7.881, 6.141], [9.128, 5.59, 13.63], [3.235, 4.387, 11.13], [4.939, 6.402, 5.482], [7.831, 2.153, 6.052], [8.814, 1.577, 11.315], [10.402, 5.343, 12.608], [4.55, 7.909, 7.563], [4.951, 1.78, 10.364], [6.599, 3.22, 8.11], [0.977, 0.293, 8.024], [2.572, 4.368, 8.243], [7.76, 4.01, 11.769], [0.058, 10.496, 9.366], [0.812, 6.151, 11.545], [7.216, 9.053, 10.602], [10.41, 6.859, 5.421], [5.204, 8.332, 12.317], [3.802, 6.824, 6.598], [7.841, 2.085, 10.096], [9.294, 2.764, 6.487], [7.824, 4.564, 10.203], [5.089, 1.95, 6.215], [5.653, 8.557, 10.801], [2.521, 3.911, 9.773], [7.906, 3.385, 9.087], [3.576, 3.144, 12.174], [3.947, 0.714, 8.116], [4.997, 0.184, 13.529], [9.305, 6.053, 7.638], [10.166, 1.125, 10.487], [6.349, 5.993, 7.592], [0.24, 6.239, 10.017], [5.046, 3.003, 11.383], [7.565, 9.588, 9.086], [6.233, 4.165, 5.656], [0.98, 7.633, 12.109], [6.339, 5.727, 5.986], [6.504, 0.295, 8.861], [4.983, 0.519, 9.349], [1.321, 9.18, 11.874], [2.498, 0.951, 5.971], [7.126, 8.416, 8.067], [6.422, 2.822, 6.523], [9.533, 4.225, 5.761], [9.097, 4.766, 14.998], [5.565, 7.222, 9.878], [4.817, 4.507, 10.69], [4.626, 9.67, 10.174], [5.906, 7.376, 8.298], [1.912, 3.091, 20.376], [8.828, 8.636, 20.358], [0.256, 5.201, 17.074], [8.808, 7.182, 24.15], [5.488, 8.432, 20.379], [1.804, 8.436, 22.566], [0.05, 9.792, 20.912], [1.807, 0.462, 22.761], [3.557, 9.849, 23.05], [5.306, 8.437, 22.568], [0.296, 5.829, 19.224], [0.06, 6.032, 24.574], [3.556, 3.226, 24.521], [8.807, 5.71, 22.764], [0.057, 8.472, 24.523], [5.305, 3.186, 22.565], [7.053, 3.224, 24.52], [7.056, 8.475, 24.526], [3.558, 0.786, 24.574], [0.32, 2.914, 15.913], [4.864, 1.561, 17.755], [8.957, 4.917, 18.731], [3.557, 4.597, 23.05], [0.057, 9.847, 23.052], [1.933, 1.72, 18.759], [4.85, 6.611, 19.861], [0.057, 3.224, 24.519], [7.056, 0.785, 24.579], [1.807, 3.187, 22.565], [3.55, 9.387, 20.728], [0.17, 4.499, 20.858], [3.558, 6.035, 24.577], [3.775, 1.684, 20.438], [8.806, 8.437, 22.568], [5.309, 0.461, 22.76], [1.206, 8.659, 17.141], [6.9, 4.45, 20.828], [5.306, 5.711, 22.761], [1.9, 4.538, 18.971], [7.056, 9.847, 23.054], [1.608, 9.723, 18.978], [1.808, 7.182, 24.148], [5.273, 3.043, 20.472], [9.274, 2.224, 18.138], [3.461, 0.325, 18.917], [8.806, 0.46, 22.765], [7.334, 7.55, 19.604], [5.307, 1.932, 24.148], [8.853, 10.072, 18.913], [8.807, 1.933, 24.15], [5.306, 7.182, 24.15], [7.055, 6.036, 24.574], [3.576, 4.263, 20.957], [4.83, 8.612, 16.482], [5.307, 9.589, 18.709], [0.057, 0.785, 24.575], [1.808, 1.934, 24.148], [0.337, 8.705, 15.277], [10.374, 7.708, 18.192], [1.59, 8.425, 20.541], [7.055, 4.598, 23.05], [0.186, 9.89, 12.845], [0.058, 4.598, 23.049], [6.48, 9.684, 16.088], [7.082, 9.6, 21.004], [2.198, 7.001, 19.31], [0.071, 0.74, 19.034], [1.81, 5.712, 22.758], [9.142, 3.868, 16.886], [3.553, 8.476, 24.52], [8.806, 3.186, 22.566], [3.571, 5.762, 18.462], [6.743, 5.658, 18.881], [2.323, 5.556, 11.71], [7.076, 4.215, 17.131], [8.75, 3.168, 20.288], [10.393, 7.216, 20.695], [4.09, 8.46, 14.643], [5.006, 6.781, 17.287], [6.824, 1.972, 19.748], [0.11, 1.961, 20.56], [9.441, 9.08, 14.084], [3.19, 9.568, 17.114], [7.023, 0.492, 18.043], [2.262, 6.933, 16.626], [6.879, 1.922, 16.105], [9.364, 0.704, 14.913], [1.674, 5.305, 15.793], [4.972, 4.114, 18.606], [6.921, 0.604, 14.29], [3.111, 4.505, 16.637], [0.633, 1.182, 15.343], [0.523, 0.216, 16.966], [5.462, 3.13, 16.76]]}, "structure_after_r2SCAN": {"cell_angstrom": [10.5, 10.5, 30.0], "elements": "Si O O O O O O O O O Si Si O Si O O O O O Si O O Si Si Si O O Si O O O O O Si Si Si Si O O O Si O Si O O Si O Si O O O O O O O Si Si O O Si O Si Si O O Si O O O O O Si Hf Hf O Hf Hf O O O Hf O Hf O O O O O O O O O O O Hf Hf O O O O O O O O O O O Hf O O O Hf O Hf Hf O Hf O O Hf O Hf Hf O O Hf O O Hf O O Hf Hf O Hf O O O Hf O Hf O O Hf Sm O O Sm O O O O O Te O Sm O O O Te O Sm O Te O Te", "tags": "0100100000001111101000011001101000111101010101101010101100100110000111101112121222122222222111221122211212211212121112121222111221112121111212211111111111111111111111", "positions_angstrom": [[1.001, 0.464, 6.419], [0.975, 9.572, 10.254], [0.733, 9.462, 5.792], [10.414, 1.648, 6.077], [2.827, 9.976, 12.33], [9.079, 9.995, 8.756], [3.467, 5.588, 7.631], [7.79, 6.24, 5.431], [2.524, 7.428, 5.806], [0.857, 7.606, 7.744], [3.625, 1.691, 6.882], [9.263, 5.832, 6.013], [9.075, 3.16, 12.033], [4.308, 9.787, 13.06], [6.497, 3.244, 12.239], [7.853, 5.543, 12.565], [9.154, 7.842, 13.155], [1.061, 4.887, 7.98], [8.324, 0.622, 12.252], [0.24, 6.236, 8.373], [2.949, 3.075, 7.369], [9.174, 3.035, 8.11], [0.988, 7.881, 6.141], [9.107, 6.228, 13.352], [3.286, 4.402, 11.122], [4.939, 6.402, 5.482], [7.831, 2.153, 6.052], [8.923, 1.696, 11.234], [10.437, 5.69, 12.569], [4.55, 7.909, 7.563], [5.008, 1.846, 10.316], [6.599, 3.22, 8.11], [0.977, 0.293, 8.024], [2.572, 4.368, 8.243], [7.824, 4.18, 11.726], [0.049, 10.54, 9.333], [0.964, 6.355, 11.514], [7.211, 9.073, 10.6], [10.41, 6.859, 5.421], [5.152, 8.55, 12.322], [3.802, 6.824, 6.598], [7.837, 2.116, 10.103], [9.294, 2.764, 6.487], [7.852, 4.614, 10.136], [5.089, 1.95, 6.215], [5.642, 8.608, 10.799], [2.559, 3.922, 9.774], [7.906, 3.385, 9.087], [3.628, 3.164, 12.176], [3.947, 0.714, 8.116], [5.126, 0.66, 13.052], [9.305, 6.053, 7.638], [10.239, 1.286, 10.353], [6.349, 5.993, 7.592], [0.331, 6.365, 10.01], [5.097, 3.013, 11.399], [7.565, 9.588, 9.086], [6.233, 4.165, 5.656], [1.37, 7.802, 12.081], [6.339, 5.727, 5.986], [6.504, 0.295, 8.861], [4.992, 0.551, 9.341], [1.409, 9.392, 11.81], [2.498, 0.951, 5.971], [7.126, 8.416, 8.067], [6.422, 2.822, 6.523], [9.533, 4.225, 5.761], [8.975, 5.83, 14.871], [5.56, 7.255, 9.889], [4.868, 4.519, 10.699], [4.615, 9.7, 10.136], [5.906, 7.376, 8.298], [2.096, 4.255, 20.126], [9.002, 9.89, 20.151], [0.526, 6.267, 16.706], [8.987, 8.531, 23.892], [5.674, 9.689, 20.16], [1.984, 9.786, 22.308], [0.24, 11.061, 20.664], [1.987, 1.811, 22.502], [3.736, 11.198, 22.791], [5.486, 9.786, 22.31], [0.481, 7.027, 18.99], [0.239, 7.382, 24.315], [3.736, 4.575, 24.262], [8.986, 7.059, 22.506], [0.236, 9.821, 24.264], [5.485, 4.535, 22.306], [7.232, 4.574, 24.262], [7.236, 9.824, 24.267], [3.738, 2.135, 24.316], [0.225, 3.847, 15.45], [5.009, 2.734, 17.519], [9.205, 6.078, 18.425], [3.737, 5.946, 22.791], [0.236, 11.196, 22.794], [2.101, 2.873, 18.437], [5.056, 7.866, 19.75], [0.237, 4.573, 24.26], [7.235, 2.134, 24.321], [1.987, 4.536, 22.306], [3.71, 10.686, 20.461], [0.339, 5.766, 20.639], [3.737, 7.384, 24.318], [3.883, 2.971, 20.177], [8.986, 9.786, 22.31], [5.488, 1.81, 22.502], [1.348, 9.766, 16.866], [7.06, 5.696, 20.581], [5.485, 7.06, 22.503], [2.012, 5.655, 18.707], [7.236, 11.196, 22.796], [1.753, 10.857, 18.685], [1.988, 8.531, 23.89], [5.468, 4.248, 20.231], [9.439, 3.301, 17.875], [3.616, 1.5, 18.625], [8.985, 1.81, 22.507], [7.507, 8.834, 19.394], [5.487, 3.281, 23.89], [9.109, 11.199, 18.627], [8.986, 3.282, 23.891], [5.486, 8.531, 23.892], [7.235, 7.385, 24.316], [3.754, 5.618, 20.585], [4.901, 9.612, 16.352], [5.43, 10.733, 18.441], [0.237, 2.134, 24.316], [1.988, 3.283, 23.889], [0.392, 9.288, 15.105], [10.565, 8.796, 17.919], [1.752, 9.649, 20.304], [7.235, 5.947, 22.791], [0.2, 10.118, 12.661], [0.237, 5.947, 22.79], [6.547, 10.626, 15.856], [7.26, 10.925, 20.735], [2.371, 8.121, 19.222], [0.279, 1.917, 18.742], [1.989, 7.061, 22.499], [9.378, 4.954, 16.638], [3.732, 9.825, 24.261], [8.986, 4.536, 22.307], [3.768, 6.8, 18.543], [6.951, 6.895, 18.568], [2.386, 5.574, 11.704], [7.301, 5.125, 17.003], [8.912, 4.352, 20.031], [10.538, 8.472, 20.437], [4.143, 9.227, 14.553], [5.189, 7.834, 17.219], [6.955, 3.133, 19.545], [0.341, 3.161, 20.276], [9.428, 9.59, 13.959], [3.334, 10.741, 16.855], [7.224, 1.615, 17.785], [2.508, 8.105, 16.524], [6.91, 2.943, 15.766], [9.325, 1.46, 14.653], [2.034, 6.533, 15.587], [5.197, 5.237, 18.4], [6.955, 1.44, 14.027], [3.369, 5.675, 16.495], [0.539, 2.124, 14.898], [0.65, 1.266, 16.575], [5.649, 4.245, 16.492]]}, "notes_on_the_results": {"known_limit": "Where our DFT code holds a lanthanide's 4f shell in the core, it uses pslibrary's PAW files with an added f projector. That projector was set by agreement with VASP, so a repeat in VASP isn't wholly independent. "}, "run_times": ["melt and quench of 2 cells with the learned potential PET-MAD, 64 runs (166 atoms): 2,149 to 7,914 s each on 4 vCPUs (AMD EPYC, Intel Xeon).", "r²SCAN relaxation in our DFT code, 128 runs (166 atoms): 129 to 959 s each on 16 vCPUs (AMD EPYC, Intel Xeon).", "HSE06 single point in our DFT code, 4 runs (166 atoms): 522 to 1,186 s each on 16 vCPUs (AMD EPYC, Intel Xeon)."]}